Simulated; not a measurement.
{"step": "CH2CHCH* + O* → CH2CCH* + OH*", "face": "Rh(100)", "about": "Part of a network of reactions for the thermal atomic layer deposition of Rh on itself. The slab was cut from the crystal at rev-vdW-DF2's lattice (a = 3.811 Å), and is 7.6 Å thick, with its lowest 60% of atoms held. In rev-vdW-DF2 its surface energy is 14% above that of the lowest face that was tried, (111). In rev-vdW-DF2's tests of this slab with Cl, CO and an adatom, a finer k-mesh than the energies' moved an energy of adsorption by up to 0.01 eV (0.6%), a wider cell (where the site was the same) by 0.007 eV (0.4%), and more held layers by 0.02 eV (1.1%), where the percentages are of those energies' mean size.", "method": "Plane-wave PAW DFT in our DFT code. rev-vdW-DF2 made the structures and vibrations, from starts that learned potentials proposed, and r²SCAN+rVV10, optB88-vdW and RPBE are single points on those structures. optB88-vdW is close kin to rev-vdW-DF2, so their agreement shows little, and RPBE has no dispersion, so it binds large fragments too weakly. A star marks what is adsorbed. Each fragment is alone in its cell on a clean face, where a film that grows is crowded and rough. Energies are electronic, with no zero-point energy unless they say so. The slab is Rh80, with its lowest 48 atoms held, in a cell of 1.16 nm² by 22.5 Å, with a dipole correction. Its k-mesh is 2×2 shifted for structures and 3×3 for energies, which are extrapolated from a Gaussian smearing of 0.2 eV. Each energy had a search for lower electronic states. rev-vdW-DF2's also tested for a magnet, and the other methods have spin only where it found one. Wavenumbers are with the slab held still, so by the reduced mass the stretch of a bond to one of its atoms is too low, by up to about half where that atom is much the lighter. Reactants and products are each at their lowest found, and apart, from runs that aren't among those timed here. Atoms count as bonded within 1.22 times the sum of their covalent radii plus 0.1 Å, and hollows of different stacking aren't told apart.", "search": "The learned potential PET-MAD began 18 scans and 40 guesses with the bonds half made, and refined the lowest, which it also tried at 24 other places. Another learned potential climbed from 32 copies of the lowest tops. DFT tried 3 of the lowest paths, and a lower one may exist. Moves between sites and conformers are taken to be faster than the step. One calculator jumped between all these structures, which is the likely cause of any warning on its trajectory's energy.", "known_errors": ["Against 15 barriers of small molecules on Ru, Rh, Ir and NiAl, derived from measurements (three are those of functionals that match molecular beams, one of them RPBE), the mean absolute error was 0.41 eV (46% of the mean size) in rev-vdW-DF2, 0.50 (55%) in r²SCAN+rVV10, 0.35 (39%) in optB88-vdW and 0.16 (18%) in RPBE. On average rev-vdW-DF2 put the 7 from the gas 0.56 eV (77%) too low, the 5 splittings on the surface 0.29 eV (31%) too low and the 3 recombinations 0.28 eV (22%) too high. In rev-vdW-DF2, 29 differences between them of over 0.2 eV (0.87 on average) were 58% off, and 86% had the right sign. So rev-vdW-DF2 missed our pass mark (0.2 eV and 25%, with differences under 50% off and 85% right in sign). RPBE met it. Trends between faces are barely tested. No measured case had a halogen, a precursor or a large ligand, or was on Mo or a silicide.", "A random 162 steps were searched again on PET-MAD alone, about three times as hard and from another seed. In rev-vdW-DF2 its top was over 0.1 eV lower (about 14% of a typical barrier) in 24, and that much higher in 11. Only 10 of the lower ones were converged saddles that lead to the products, and those were at most 0.5 eV lower.", "As a test of the program alone, VASP made r²SCAN+rVV10 single points on the same structures for 1099 steps of smaller fragments without spin. Its barriers differed from our DFT code's by a mean 0.004 eV (0.6% of their mean size), and by at most 0.03."], "outcome": "The top is a saddle that was converged on DFT's forces, with a negative curvature along its mode. DFT relaxations from its two sides gave the structures before and after it. Those could stop at 0.05 eV/Å, so either may be a shelf and no true minimum.", "top_above_the_reactants_eV": {"rev-vdW-DF2": 1.21, "r²SCAN+rVV10": 1.34, "optB88-vdW": 1.24, "RPBE": 1.18, "range": "0.16 eV, 13% of their mean size (0.13 eV without RPBE)"}, "reaction_energy_eV": {"rev-vdW-DF2": -0.37, "r²SCAN+rVV10": -0.35, "optB88-vdW": -0.37, "RPBE": -0.49, "range": "0.14 eV, 35% of their mean size (0.02 eV without RPBE)", "signs": "agree"}, "rates": {"about": "By transition-state theory, at kT/h over the highest in free energy of the top and the two sides, with no tunnelling, diffusion or count of equivalent paths. Where two fragments meet, a constant is per site, and is to be multiplied by both coverages. The adsorbate's atoms vibrate harmonically on a rigid slab, with imaginary modes and those under 50 cm⁻¹ raised to that, which understates the entropy of what is loosely bound.", "°C": [200, 300, 400], "forward": {"rev-vdW-DF2_zero_point_change_to_the_top_eV": -0.11, "rev-vdW-DF2_prefactor_over_the_top_at_300_°C_per_s": "3.5e+12", "log10_rate_constant_per_s": {"rev-vdW-DF2": [0.8, 2.9, 4.3], "r²SCAN+rVV10": [-0.5, 1.8, 3.4], "optB88-vdW": [0.5, 2.7, 4.2], "RPBE": [1.1, 3.2, 4.6], "range": [1.6, 1.4, 1.2], "range_without_RPBE": [1.3, 1.1, 0.9]}}, "backward": {"rev-vdW-DF2_zero_point_change_to_the_top_eV": -0.15, "rev-vdW-DF2_prefactor_over_the_top_at_300_°C_per_s": "4.5e+12", "log10_rate_constant_per_s": {"rev-vdW-DF2": [-2.6, 0.1, 2.0], "r²SCAN+rVV10": [-3.8, -0.9, 1.1], "optB88-vdW": [-2.9, -0.2, 1.7], "RPBE": [-3.6, -0.7, 1.3], "range": [1.2, 1.0, 0.9], "range_without_RPBE": [1.2, 1.0, 0.9]}}}, "in_rev-vdW-DF2": {"apart": {"CH2CHCH*": "C to 2 Rh (×2); C to 1 Rh; H to 1 Rh", "O*": "O to 4 Rh", "CH2CCH*": "C to 2 Rh (×2); C to 1 Rh", "OH*": "O to 2 Rh"}, "along_the_path": {"before": {"eV_against_the_top_on_the_structures_mesh": -1.08, "parting_C3–H4_Å": 1.1, "forming_H4–O8_Å": 3.0, "bonded": "C to 2 Rh (×2); C to 1 Rh; H to 1 Rh; O to 2 Rh"}, "top": {"eV_against_the_top_on_the_structures_mesh": 0.0, "parting_C3–H4_Å": 1.34, "forming_H4–O8_Å": 1.37, "bonded": "C to 2 Rh (×2); C to 1 Rh; O to 2 Rh"}, "after": {"eV_against_the_top_on_the_structures_mesh": -1.11, "parting_C3–H4_Å": 2.83, "forming_H4–O8_Å": 0.98, "bonded": "C to 2 Rh (×2); C to 1 Rh; O to 2 Rh"}}, "at_the_top": {"bonds_to_the_slab_Å": {"C1–Rh(s)": [2.03, 2.06], "C3–Rh(s)": [2.18, 2.2], "C5–Rh(s)": [2.14], "O8–Rh(s)": [1.97, 1.98]}, "own_bonds_Å": {"C1–H2": 1.1, "C1–C3": 1.44, "C3–H4": 1.34, "C3–C5": 1.43, "C5–H6": 1.09, "C5–H7": 1.09}, "bader_charge_e": -0.9, "bader_charges_e": {"C1": -0.23, "H2": 0.07, "C3": -0.32, "H4": 0.34, "C5": -0.07, "H6": 0.05, "H7": 0.07, "O8": -0.81}, "work_function_eV": {"clean": 5.37, "with_it": 5.07}, "d_band_centre_of_the_bonded_atoms_when_clean_eV": -1.69, "largest_move_of_a_slab_atom_Å": 0.17, "wavenumbers_cm-1": "1458i 138 184 243 327 364 371 408 446 508 561 685 706 883 915 972 1021 1084 1255 1360 1417 2947 3001 3090", "structure_Å": "C1 0.00 0.00 1.59; H2 -0.25 -0.62 2.47; C3 1.05 0.98 1.69; H4 2.37 0.71 1.68; C5 1.05 2.31 2.20; H6 0.12 2.71 2.63; H7 1.98 2.73 2.61; O8 3.70 0.94 1.47; Rh(s) -1.35 -0.31 0.11; Rh(s) 1.34 -0.48 0.10; Rh(s) 1.24 2.46 0.08; Rh(s) 4.03 -0.43 0.09; Rh(s) 3.98 2.35 0.12"}}, "run_times": ["a search for a fragment's poses with the learned potential PET-MAD (87 atoms): 477 s on 16 vCPUs (Intel Xeon).", "a search for a step's saddles with the learned potential PET-MAD (88 atoms): 1,875 s on 16 vCPUs (AMD EPYC).", "rev-vdW-DF2 search for a saddle and its ends in our DFT code, with the learned potential PET-MAD choosing the steps (88 atoms): 1,013 s on 16 vCPUs (AMD EPYC).", "rev-vdW-DF2 relaxation of a slab in our DFT code (80 atoms): 67 s on 16 vCPUs (Intel Xeon).", "rev-vdW-DF2 single point on a slab in our DFT code, with a search for lower electronic states, 3 runs (80 to 88 atoms): 26 to 1,455 s each on 16 vCPUs (AMD EPYC, Intel Xeon).", "r²SCAN+rVV10 single point on a slab in our DFT code, with a search for lower electronic states, 2 runs (80 to 88 atoms): 214 to 309 s each on 16 vCPUs (AMD EPYC, Intel Xeon).", "optB88-vdW single point on a slab in our DFT code, with a search for lower electronic states, 2 runs (80 to 88 atoms): 98 to 110 s each on 16 vCPUs (Intel Xeon).", "RPBE single point on a slab in our DFT code, with a search for lower electronic states, 2 runs (80 to 88 atoms): 41 to 46 s each on 16 vCPUs (AMD EPYC, Intel Xeon).", "searches for saddles and their ends with a learned potential, and not DFT (88 atoms): 16 s on one shared H100.", "rev-vdW-DF2 force constants of an adsorbate by finite differences in our DFT code, 2 runs (88 atoms): 426 to 970 s each on 16 vCPUs (AMD EPYC, Intel Xeon)."]}